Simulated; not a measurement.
{"formula": "Ca6Pt2Ag", "space_group": "Immm", "property": "electric field gradients and quadrupole couplings", "method": {"name": "r²SCAN", "program": "dft", "known_error": "These runs use's own PAW data, which differ from the ground state's."}, "notes": ["The gradients are for atoms at rest. Vzz is the tensor's principal value of largest size. A coupling is the size of eQVzz/h, for the isotope's tabulated quadrupole moment Q (Stone, IAEA, INDC(NDS)-0833, 2021). A site's number counts its element's sites in the structure's order.", "Spin–orbit coupling is left out, which can move the gradients at and beside Pt. In our tests it moved some heavy elements' by next to nothing, and Bi's in Bi₂Se₃ by over half."], "caution": "Some of these results are doubtful; see the notes after them.", "structure": {"cell": {"a": 9.556, "b": 9.865, "c": 10.903}, "sites": [["Ca", "8l", 0, 0.3032, 0.2448], ["Ca", "8m", 0.1771, 0, 0.1553], ["Ca", "8n", 0.2883, 0.326, 0], ["Pt", "4g", 0, 0.1988, 0], ["Pt", "4i", 0, 0, 0.3679], ["Ag", "2b", 0, 0.5, 0.5], ["Ag", "2d", 0.5, 0, 0.5]], "relaxed_in": "r²SCAN", "starting_structure": "a calculated one from the Alexandria database"}, "values": {"sites": {"Ca1": {"Vzz_1e21_V_per_m2": 1.79, "asymmetry": 0.83, "isotope": "43Ca", "quadrupole_coupling_size_MHz": 1.77, "highest_NQR_line_MHz": 0.351}, "Ca2": {"Vzz_1e21_V_per_m2": 0.65, "asymmetry": 0.87, "isotope": "43Ca", "quadrupole_coupling_size_MHz": 0.637, "highest_NQR_line_MHz": 0.125}, "Ca3": {"Vzz_1e21_V_per_m2": -3.53, "asymmetry": 0.33, "isotope": "43Ca", "quadrupole_coupling_size_MHz": 3.48, "highest_NQR_line_MHz": 0.738}, "Pt1": {"Vzz_1e21_V_per_m2": -16.7, "asymmetry": 0.98}, "Pt2": {"Vzz_1e21_V_per_m2": -8.17, "asymmetry": 0.95, "Vzz_axis": "along c (towards a neighbouring Pt)"}, "Ag1": {"Vzz_1e21_V_per_m2": -1.12, "asymmetry": 0.63}, "Ag2": {"Vzz_1e21_V_per_m2": -10.1, "asymmetry": 0.23}}}, "ground_state": {"method": "r²SCAN", "program": "dft", "energy_above_hull_meV_per_atom": 48, "magnetic_order": "none"}, "notes_on_the_results": {"notes": ["By Löwdin's projections in the DFT code, Pt1's d orbitals hold 9.22 electrons, and dxy + dx²−y² − (dxz + dyz)/2 − dz² is −0.01, with z along the axis of Vzz; Pt2's d orbitals hold 9.22 electrons, and dxy + dx²−y² − (dxz + dyz)/2 − dz² is +0.02, with z along the axis of Vzz. These counts move charge from anions to cations, so they compare only between sites with like neighbours, and to about 0.03 electron. A positive imbalance makes Vzz more positive, but uneven p orbitals, which aren't counted, often outweigh it.", "The gradient at Pt1 and Pt2 is what is left of large parts that cancel.", "At Ca1, Ca2, Ca3, Ag1 and Ag2, a coarser mesh of k-points may change the gradient by up to a quarter, or by 0.04 × 10²¹ V/m² where it is small.", "We haven't compared a gradient at Pt1 and Pt2 with measurement, so the known error doesn't cover it.", "Where the asymmetry is near 1, Vzz's sign and axis say little."]}, "run_times": {"this_property": ["r²SCAN single point with electric field gradients (18 atoms, 384 k-points): 4.4 min on 4 vCPUs (Intel Xeon).", "r²SCAN single point with electric field gradients on a coarser k-mesh as a check (18 atoms, 192 k-points): 52 s on 4 vCPUs (Intel Xeon).", "r²SCAN single point (18 atoms, 192 k-points): 27 s on 16 vCPUs (Intel Xeon).", "Together these used 28 vCPU-minutes."]}}